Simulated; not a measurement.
{"material": "amorphous SiO₂/largely crystalline HfO₂ with an oxide layer of 50% Ac and 50% Zr", "family": "dipole layers between amorphous silica and largely crystalline hafnia", "design": {"dopant": "Zr", "codopant": "Ac", "share": 50}, "added_cations_1e14_per_cm2": {"Ac": 3.63, "Zr": 3.63}, "method": "Learned potentials made this structure. NEP89 quenched the two films, and PET-MAD relaxed them, and then, with every mass set to 25 u, melted the middle of the stack at 5000 K, held it at 3200 K for 4.5 ps, cooled it to 1400 K in 9 ps and then to 100 K, and relaxed it. r²SCAN at 500 eV (PAW, Γ point, dipole correction) then relaxed it for up to 12 steps, towards 0.12 eV/Å. Atoms tagged 0 stayed where the potentials put them, and those tagged 2 moved as one body. The undoped stacks' and crystalline oxides' values were calculated beforehand in the DFT code, with the same PAW files. A threshold shift is the vacuum step of a blank, which is the same stack with a layer of HfO₂, less this stack's.", "check_against_measurements": "This method missed its check: for six elements, differences between mean shifts were 0.32 V off, where 0.25 was allowed and predicting no change gives 0.44. That supports a large change's direction, and not its size. The other quantities are unchecked. No measured shift was compared for Ac. No measured shift was compared for Zr.", "limits": "There is no silicon channel, gate metal or fixed charge, and the layer was put at the interface by hand. The potentials have no explicit long-range electrostatics. PET-MAD's energies favour large dipoles more than r²SCAN's do, so it probably exaggerates differences between layers. The slab's free faces can set its gap. The melt's height is fixed by an assumed volume for each oxide, which the added thickness mostly repeats.", "note": "This is one small glass. Its step scatters from glass to glass by 0.6 to 1.2 V, depending on the layer, so only the mean of many is a prediction. A state's shares are as the DFT code divides it among the atoms, and another division would give other shares.", "zero_of_the_shifts": "The blank only adds HfO₂ to HfO₂, which should shift nothing, yet its vacuum step lies 0.26 ± 0.05 V from that of the stack with no layer, for an unknown cause. So the zero of these shifts is unsure by about that much, and those from the blank were mostly more negative than the measured ones.", "threshold_shift_of_all_cells_V": {"mean": -0.488, "standard_error": 0.071, "cells": 126, "mean_from_the_stack_with_no_layer": -0.225}, "left_out_of_the_mean_because": "the gap was under 0.2 eV", "r2SCAN": {"vacuum_step_hafnia_less_silica_eV": 1.313, "slab_gap_eV": 0.012, "highest_filled_state_shares": {"O": 0.9, "Si": 0.06, "Hf": 0.04, "Zr": 0.0, "Ac": 0.0}, "lowest_empty_state_shares": {"O": 0.41, "Si": 0.58, "Hf": 0.0, "Zr": 0.0, "Ac": 0.0}, "threshold_shift_V": -3.171, "largest_force_left_eV_per_angstrom": 0.219, "dopants": {"Ac": {"effective_coordination_number": 6.14, "oxygen_bond_angstrom": 2.565, "share_of_its_oxygens_on_Si": 0.35, "share_of_its_oxygens_on_Hf": 0.6}, "Zr": {"effective_coordination_number": 5.02, "oxygen_bond_angstrom": 2.07, "share_of_its_oxygens_on_Si": 0.33, "share_of_its_oxygens_on_Hf": 0.57}}, "Si_O_Si_bridges": 41, "oxygens_on_one_Si": 12, "O_O_bonds": 0}, "structure_from_the_learned_potentials": {"cell_angstrom": [10.5, 10.5, 30.0], "elements": "O O Si O Si O O O O O Si Si O O O O O O O Si O O Si O O O O O Si O O O O Si O Si O Si O O Si O O O Si O O O Si O Si Si Si Si Si O O O O O O O O O Si Si Si Si O Si O Si Hf O O O Hf Hf O O O O O O Hf Hf O O O O O O O O O O O O O O O Hf Hf O O Hf Hf O O Hf Hf O O O Hf O O Hf Hf Hf O Hf O O O O O Hf O O Hf Hf O Hf O O O O Hf Hf O O Hf Hf O Zr Ac Ac Ac O O O O O O O O Zr Ac O Zr O Zr O O O", "tags": "0001001101111000001110110011010100000101011001001011111111001111100000001122122121212221211112212222221121111222212211221121211222112111121211121111111111111111111111", "positions_angstrom": [[3.497, 2.172, 6.507], [4.709, 10.22, 8.834], [0.591, 2.062, 8.869], [7.271, 6.994, 10.341], [2.102, 1.363, 6.517], [1.678, 7.81, 5.409], [0.85, 2.146, 10.443], [5.92, 3.694, 11.868], [9.574, 1.588, 8.525], [7.614, 2.357, 10.235], [7.834, 5.734, 9.405], [0.093, 7.724, 12.978], [3.732, 4.531, 13.14], [1.025, 2.388, 5.852], [9.637, 4.157, 6.6], [4.038, 8.484, 6.061], [7.383, 0.137, 8.476], [5.687, 0.768, 6.667], [3.149, 7.368, 14.462], [5.32, 4.761, 12.98], [9.76, 8.268, 11.673], [10.448, 8.305, 9.142], [4.575, 1.11, 9.887], [8.898, 10.438, 10.312], [1.365, 6.654, 7.79], [8.922, 6.267, 8.221], [6.874, 8.416, 12.766], [2.509, 8.127, 10.009], [2.509, 8.99, 6.167], [7.49, 1.913, 12.949], [2.26, 10.498, 5.642], [3.121, 0.876, 10.432], [4.19, 7.248, 8.438], [8.236, 1.189, 9.344], [9.948, 6.637, 5.874], [6.011, 10.142, 7.808], [7.526, 5.428, 6.18], [4.054, 8.309, 9.661], [5.747, 3.474, 6.582], [1.077, 7.74, 20.83], [4.978, 2.168, 7.122], [2.808, 5.21, 16.044], [2.741, 2.135, 15.016], [4.911, 2.234, 8.765], [9.001, 5.64, 6.729], [7.171, 8.201, 15.478], [5.216, 6.1, 6.542], [1.629, 1.094, 8.066], [1.814, 1.052, 14.255], [0.963, 3.523, 8.229], [2.25, 8.696, 14.58], [10.04, 9.298, 10.464], [6.698, 2.294, 11.649], [1.672, 0.946, 11.156], [7.059, 9.239, 14.208], [5.112, 8.372, 10.815], [9.638, 7.462, 14.227], [1.902, 1.296, 12.669], [6.573, 4.87, 8.635], [2.074, 9.091, 7.72], [5.573, 6.195, 12.201], [5.596, 1.157, 11.108], [0.334, 0.976, 14.797], [2.876, 10.228, 14.585], [6.289, 7.474, 11.602], [6.244, 4.941, 7.028], [4.938, 7.596, 7.07], [1.471, 7.997, 8.715], [6.199, 8.6, 7.342], [1.042, 6.544, 6.191], [1.518, 5.007, 5.907], [0.704, 3.779, 6.627], [0.992, 6.32, 19.412], [6.419, 4.906, 18.911], [6.359, 6.426, 22.776], [9.859, 3.903, 22.586], [6.306, 3.641, 20.42], [8.108, 5.31, 23.068], [8.104, 9.19, 24.521], [4.594, 7.878, 20.328], [6.358, 3.901, 22.584], [8.062, 5.704, 16.996], [2.858, 6.425, 22.777], [9.758, 10.096, 18.909], [4.608, 5.311, 23.068], [1.107, 0.063, 23.053], [8.111, 6.751, 24.588], [8.06, 0.56, 16.895], [9.857, 1.182, 22.768], [6.361, 10.114, 18.858], [8.09, 7.65, 20.746], [8.181, 4.976, 20.824], [4.644, 4.958, 21.014], [4.606, 9.19, 24.525], [4.608, 6.75, 24.591], [8.071, 2.469, 20.646], [6.355, 9.154, 22.572], [4.606, 3.937, 24.537], [9.858, 6.428, 22.766], [4.606, 1.495, 24.582], [9.858, 9.156, 22.57], [6.359, 7.9, 24.158], [6.092, 8.698, 17.118], [5.876, 2.27, 15.519], [2.858, 9.151, 22.571], [8.15, 6.141, 18.994], [9.819, 3.581, 20.425], [1.33, 2.627, 20.183], [1.083, 5.033, 20.99], [1.107, 5.311, 23.066], [9.858, 7.898, 24.153], [1.109, 3.937, 24.538], [1.107, 1.494, 24.584], [9.862, 7.438, 18.821], [2.858, 7.9, 24.158], [2.857, 1.177, 22.766], [1.016, 0.82, 17.264], [4.689, 0.912, 18.994], [9.858, 2.644, 24.166], [6.357, 2.643, 24.164], [6.412, 2.205, 18.77], [9.759, 8.793, 20.496], [8.106, 3.936, 24.54], [8.08, 10.273, 20.856], [2.856, 3.901, 22.582], [1.635, 8.421, 16.065], [4.732, 10.37, 20.907], [4.606, 0.061, 23.052], [1.103, 6.749, 24.588], [6.357, 1.178, 22.77], [8.061, 1.013, 19.115], [2.948, 3.987, 20.447], [8.107, 1.494, 24.586], [0.945, 0.873, 19.236], [0.944, 10.262, 20.948], [4.559, 10.035, 17.105], [10.005, 4.88, 18.875], [1.106, 9.189, 24.524], [4.358, 0.992, 15.743], [8.107, 0.064, 23.052], [2.829, 0.025, 19.182], [2.595, 5.106, 18.771], [6.374, 8.783, 20.472], [2.858, 2.643, 24.162], [6.106, 4.836, 14.382], [7.69, 1.509, 15.019], [0.514, 3.045, 16.557], [5.328, 4.24, 16.894], [9.944, 9.595, 16.361], [9.75, 2.195, 18.82], [8.775, 3.056, 15.545], [1.135, 8.922, 13.435], [2.3, 7.739, 18.615], [5.858, 10.273, 14.634], [0.922, 10.084, 10.811], [4.907, 7.095, 16.917], [1.055, 6.462, 12.661], [2.911, 8.886, 20.429], [8.496, 5.437, 14.835], [0.542, 4.574, 14.682], [2.183, 5.43, 14.03], [4.381, 2.589, 20.16], [2.985, 7.0, 16.89], [8.399, 10.138, 14.278], [6.919, 7.744, 18.596], [4.028, 2.105, 17.397]]}, "structure_after_r2SCAN": {"cell_angstrom": [10.5, 10.5, 30.0], "elements": "O O Si O Si O O O O O Si Si O O O O O O O Si O O Si O O O O O Si O O O O Si O Si O Si O O Si O O O Si O O O Si O Si Si Si Si Si O O O O O O O O O Si Si Si Si O Si O Si Hf O O O Hf Hf O O O O O O Hf Hf O O O O O O O O O O O O O O O Hf Hf O O Hf Hf O O Hf Hf O O O Hf O O Hf Hf Hf O Hf O O O O O Hf O O Hf Hf O Hf O O O O Hf Hf O O Hf Hf O Zr Ac Ac Ac O O O O O O O O Zr Ac O Zr O Zr O O O", "tags": "0001001101111000001110110011010100000101011001001011111111001111100000001122122121212221211112212222221121111222212211221121211222112111121211121111111111111111111111", "positions_angstrom": [[3.497, 2.172, 6.507], [4.709, 10.22, 8.834], [0.591, 2.062, 8.869], [7.248, 6.961, 10.268], [2.102, 1.363, 6.517], [1.678, 7.81, 5.409], [0.857, 2.161, 10.431], [5.864, 3.581, 11.724], [9.574, 1.588, 8.525], [7.619, 2.35, 10.228], [7.805, 5.757, 9.354], [0.17, 7.531, 12.859], [3.783, 4.379, 13.16], [1.025, 2.388, 5.852], [9.637, 4.157, 6.6], [4.038, 8.484, 6.061], [7.383, 0.137, 8.476], [5.687, 0.768, 6.667], [3.387, 7.318, 14.054], [5.345, 4.644, 12.878], [9.779, 8.155, 11.609], [10.448, 8.305, 9.142], [4.565, 1.095, 9.88], [8.891, 10.418, 10.306], [1.365, 6.654, 7.79], [8.922, 6.267, 8.221], [6.959, 8.259, 12.629], [2.494, 8.11, 10.008], [2.509, 8.99, 6.167], [7.466, 1.823, 12.928], [2.26, 10.498, 5.642], [3.104, 0.86, 10.389], [4.19, 7.248, 8.438], [8.236, 1.189, 9.344], [9.948, 6.637, 5.874], [6.011, 10.142, 7.808], [7.526, 5.428, 6.18], [4.033, 8.291, 9.67], [5.747, 3.474, 6.582], [1.146, 6.91, 20.609], [4.978, 2.168, 7.122], [2.982, 5.426, 15.936], [2.863, 1.9, 15.082], [4.911, 2.234, 8.765], [9.001, 5.64, 6.729], [7.387, 7.87, 15.25], [5.216, 6.1, 6.542], [1.629, 1.094, 8.066], [1.949, 0.929, 14.174], [0.963, 3.523, 8.229], [2.421, 8.569, 14.233], [10.038, 9.281, 10.485], [6.685, 2.202, 11.631], [1.673, 0.964, 11.162], [7.175, 8.995, 14.091], [5.112, 8.338, 10.788], [9.805, 7.264, 14.176], [1.98, 1.426, 12.629], [6.573, 4.87, 8.635], [2.074, 9.091, 7.72], [5.5, 6.065, 12.035], [5.628, 1.037, 11.057], [0.482, 0.707, 14.682], [3.036, 10.105, 14.233], [6.244, 7.367, 11.543], [6.244, 4.941, 7.028], [4.938, 7.596, 7.07], [1.471, 7.997, 8.715], [6.199, 8.6, 7.342], [1.042, 6.544, 6.191], [1.518, 5.007, 5.907], [0.704, 3.779, 6.627], [1.074, 5.516, 19.158], [6.404, 4.284, 18.83], [6.352, 5.565, 22.621], [9.852, 3.042, 22.432], [6.317, 2.919, 20.278], [8.102, 4.45, 22.914], [8.097, 8.329, 24.367], [4.646, 7.067, 20.12], [6.352, 3.04, 22.43], [7.877, 5.104, 16.827], [2.851, 5.564, 22.623], [9.788, 9.353, 18.715], [4.601, 4.45, 22.913], [1.1, -0.798, 22.899], [8.105, 5.89, 24.434], [7.842, -0.13, 16.796], [9.851, 0.321, 22.613], [6.27, 9.466, 18.771], [8.117, 6.822, 20.591], [8.185, 4.186, 20.673], [4.592, 4.168, 20.826], [4.599, 8.33, 24.371], [4.601, 5.889, 24.437], [8.104, 1.692, 20.577], [6.348, 8.293, 22.418], [4.6, 3.076, 24.383], [9.852, 5.567, 22.612], [4.599, 0.634, 24.428], [9.852, 8.296, 22.416], [6.352, 7.039, 24.004], [6.388, 8.356, 16.96], [5.855, 1.962, 15.497], [2.851, 8.29, 22.417], [8.164, 5.433, 18.834], [9.825, 2.821, 20.277], [1.286, 1.783, 20.138], [1.082, 4.255, 20.805], [1.1, 4.45, 22.912], [9.852, 7.038, 23.999], [1.102, 3.076, 24.384], [1.101, 0.633, 24.43], [9.942, 6.656, 18.664], [2.851, 7.039, 24.004], [2.85, 0.317, 22.612], [1.127, 0.322, 17.169], [4.637, 0.234, 18.987], [9.851, 1.783, 24.012], [6.351, 1.782, 24.01], [6.397, 1.492, 18.78], [9.814, 7.991, 20.298], [8.1, 3.076, 24.386], [8.09, 9.453, 20.686], [2.849, 3.04, 22.428], [1.804, 8.318, 15.72], [4.678, 9.488, 20.795], [4.599, -0.799, 22.898], [1.096, 5.889, 24.434], [6.351, 0.317, 22.616], [8.044, 0.301, 19.023], [2.893, 3.119, 20.3], [8.101, 0.634, 24.432], [0.933, 0.097, 19.094], [0.958, 9.41, 20.789], [4.517, 9.24, 16.756], [9.984, 4.129, 18.684], [1.1, 8.328, 24.37], [4.412, 0.598, 15.712], [8.101, -0.796, 22.898], [2.826, -0.808, 19.009], [2.421, 4.032, 18.553], [6.402, 8.011, 20.3], [2.851, 1.783, 24.008], [6.28, 4.666, 14.173], [7.652, 1.206, 14.976], [0.672, 2.629, 16.65], [5.398, 4.206, 16.65], [10.025, 9.248, 16.046], [9.735, 1.451, 18.696], [8.865, 2.6, 15.53], [1.227, 8.754, 13.165], [2.45, 6.941, 18.416], [5.962, 9.984, 14.536], [0.903, 10.11, 10.813], [5.23, 6.72, 16.724], [1.061, 6.224, 12.54], [2.93, 8.08, 20.289], [8.734, 5.041, 14.731], [0.72, 4.317, 14.724], [2.25, 5.334, 14.031], [4.372, 1.73, 20.268], [3.331, 7.25, 16.688], [8.475, 9.957, 14.09], [7.153, 7.233, 18.414], [4.025, 1.372, 17.438]]}, "run_times": ["melt and quench of 2 cells with the learned potential PET-MAD, 64 runs (166 atoms): 3,029 to 5,940 s each on 4 vCPUs (AMD EPYC, Intel Xeon).", "r²SCAN relaxation, 128 runs (166 atoms): 300 to 3,095 s each on 16 vCPUs (AMD EPYC, Intel Xeon).", "HSE06 single point, 4 runs (166 atoms): 790 to 1,558 s each on 16 vCPUs (AMD EPYC, Intel Xeon)."]}